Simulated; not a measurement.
{"series": "2 H, at the vacancy that Si77 leaves in a stack of HfO₂/SiO₂ on Si(001), and in stacks of the same bonding, by the channel's share of Ge", "what_changes": "the channel's share of Ge", "about": "These values are gathered from the members' own records, and the series may have further members that aren't given here. A pair of members is compared in the methods that have both. The methods disagree on it if two put it in opposite orders, each by more than any stated margin, and it's otherwise too close to tell if one is within that margin. Signs are counted likewise. A percentage is null where the mean size is within the margin. Agreement between methods doesn't show that they're right.", "quantities": [{"quantity": "the binding energy against the free atoms or radicals, in eV, with the Fermi level at mid-gap in the material that each member names", "methods_and_checks": [{"for": ["0%: a vacancy of Si, with Si"], "about": "Plane-wave PAW DFT, with waves that fade out about a cutoff of 510 eV and end at 561, the one k-point (¼, ¼, ¼) and 0.01 eV of Gaussian smearing. The meta-GGA r²SCAN and the screened hybrid HSE06 each relaxed all the atoms, at a fixed lattice. The learned potential PET-MAD proposed the forms. Each defect is in its lowest held charge, and a group such as OH is whole unless a note says otherwise. A layer's band edges are calculated apart, in the same functional on a k-mesh, and lined up by the potential at its inner atoms. They are the bulk material's, and lack a thin layer's confinement, though a monolayer's are those of the lone sheet. A crystal's have r²SCAN's shift from spin–orbit coupling, which nothing else has, and a glass's lie in the tails of its bands. Against 10 measured activation energies of H₂'s reaction with dangling bonds and of the H's loss, with zero-point terms, HSE06 was 0.35 eV off on average (16% of their size). That missed our marks, but beat predicting no change between like cases. The others' mean misses were: HISS 0.36 eV (17%), r²SCAN 0.39 eV (18%). At the Si and Ge of a channel, its barriers counted from H₂ in the gas were on average 0.33 eV too low (21%), and its energies to free an H atom 0.48 eV too high (18%). Some of the measured barriers count from H₂ dissolved in the oxide, which could move that first error by 0.1 eV (6%) either way. Those are all in Si, SiGe, SiC or SiO₂, and no other material's, passivant's or step's energy was checked. r²SCAN's anharmonic X–H stretches were on average 2.6% from 12 measured ones, some of them on free surfaces. That failed our check, as it did no better between like cases than predicting no change. Against 10 measured levels of dangling bonds at Si and SiC under SiO₂, HSE06 was 0.58 eV off on average (28% of the gap). That failed our check, as it did no better between like cases than predicting no change. On Si its +1/0 levels were on average 0.31 eV too low (28%), and its 0/−1 levels 0.13 eV too high (12%). On SiC those of a C adatom over a second-layer C, which may not be the measured centre, were 2.01 eV too high (62%). Against 46 measured levels of main-group defects in bulk crystals, placed in the middle of such stacks' channels, HSE06 gave a value for 43, and was 0.13 eV off on average (7% of the gap). That missed our marks, but beat predicting no change between like cases. Against 24 measured levels of transition metals placed likewise, HSE06 was 0.18 eV off on average (13% of the gap). That passed our check. Against 9 measured levels in insulators, which are less surely assigned, HSE06 gave a value for 7, and was 0.54 eV off on average (8% of the insulator's calculated gap), mostly too low. That missed our marks, but beat predicting no change between like cases. Against 36 measured valence offsets at insulators, HSE06 was 0.73 eV off on average (36% of their size), mostly too low. That missed our marks, but beat predicting no change between like cases. HSE06's isotropic hyperfine couplings were a median of 22% from 9 measured ones. That missed our marks, but beat predicting no change between like cases. For HfO₂/SiO₂ on Si(001), the HSE06 barrier for holes from Si into amorphous SiO₂, as a mean over its interfaces, is 0.61 eV (14%) under the median of 4 laboratories' measurements. For HfO₂/SiO₂ on Si(001), the HSE06 barrier for holes from amorphous HfO₂ into amorphous SiO₂, as a mean over its interfaces, is 0.54 eV (53%) under the median of 2 laboratories' measurements. For HfO₂/SiO₂ on Si(001), the HSE06 barrier for electrons from the valence edge of Si into amorphous SiO₂, as a mean over its interfaces, is 0.63 eV (15%) under the median of 2 laboratories' measurements. "}, {"for": ["25%: a vacancy of Si, with Si₀.₇₅Ge₀.₂₅"], "about": "Plane-wave PAW DFT, with waves that fade out about a cutoff of 510 eV and end at 561, the one k-point (¼, ¼, ¼) and 0.01 eV of Gaussian smearing. The meta-GGA r²SCAN and the screened hybrid HSE06 each relaxed all the atoms, at a fixed lattice. The learned potential PET-MAD proposed the forms. Each defect is in its lowest held charge, and a group such as OH is whole unless a note says otherwise. A layer's band edges are calculated apart, in the same functional on a k-mesh, and lined up by the potential at its inner atoms. They are the bulk material's, and lack a thin layer's confinement, though a monolayer's are those of the lone sheet. A crystal's have r²SCAN's shift from spin–orbit coupling, which nothing else has, and a glass's lie in the tails of its bands. Against 10 measured activation energies of H₂'s reaction with dangling bonds and of the H's loss, with zero-point terms, HSE06 was 0.35 eV off on average (16% of their size). That missed our marks, but beat predicting no change between like cases. The others' mean misses were: HISS 0.36 eV (17%), r²SCAN 0.39 eV (18%). At the Si and Ge of a channel, its barriers counted from H₂ in the gas were on average 0.33 eV too low (21%), and its energies to free an H atom 0.48 eV too high (18%). Some of the measured barriers count from H₂ dissolved in the oxide, which could move that first error by 0.1 eV (6%) either way. Those are all in Si, SiGe, SiC or SiO₂, and no other material's, passivant's or step's energy was checked. r²SCAN's anharmonic X–H stretches were on average 2.6% from 12 measured ones, some of them on free surfaces. That failed our check, as it did no better between like cases than predicting no change. Against 10 measured levels of dangling bonds at Si and SiC under SiO₂, HSE06 was 0.58 eV off on average (28% of the gap). That failed our check, as it did no better between like cases than predicting no change. On Si its +1/0 levels were on average 0.31 eV too low (28%), and its 0/−1 levels 0.13 eV too high (12%). On SiC those of a C adatom over a second-layer C, which may not be the measured centre, were 2.01 eV too high (62%). Against 46 measured levels of main-group defects in bulk crystals, placed in the middle of such stacks' channels, HSE06 gave a value for 43, and was 0.13 eV off on average (7% of the gap). That missed our marks, but beat predicting no change between like cases. Against 24 measured levels of transition metals placed likewise, HSE06 was 0.18 eV off on average (13% of the gap). That passed our check. Against 9 measured levels in insulators, which are less surely assigned, HSE06 gave a value for 7, and was 0.54 eV off on average (8% of the insulator's calculated gap), mostly too low. That missed our marks, but beat predicting no change between like cases. Against 36 measured valence offsets at insulators, HSE06 was 0.73 eV off on average (36% of their size), mostly too low. That missed our marks, but beat predicting no change between like cases. HSE06's isotropic hyperfine couplings were a median of 22% from 9 measured ones. That missed our marks, but beat predicting no change between like cases. For HfO₂/SiO₂ on Si₀.₇₅Ge₀.₂₅(001), the HSE06 barrier for holes from amorphous HfO₂ into amorphous SiO₂, as a mean over its interfaces, is 0.54 eV (53%) under the median of 2 laboratories' measurements. "}], "members": [{"member": "0%: a vacancy of Si, with Si", "note": "Bare: In r²SCAN charge +1 lies 0.46 eV lower, by its relaxation alone, once the defect has moved to a site nearby, which isn't counted here. Bare: In r²SCAN charge 0 lies 0.45 eV lower, by its relaxation alone, once the defect has moved to a site nearby, which isn't counted here. Bare: In r²SCAN charge −1 lies 0.13 eV lower, by its relaxation alone, once the defect has moved to a site nearby, which isn't counted here.", "HSE06": 6.35, "HISS": 6.7, "r²SCAN": 6.51}, {"member": "25%: a vacancy of Si, with Si₀.₇₅Ge₀.₂₅", "note": "At mid-gap HSE06 has the charge −2 when bare, and 0 with the passivant. Bare: In HSE06's charge −2 every held start rebonded, so that the defect left the site at which it was made, or spread into the glass. A level to a charge that stayed includes that rearrangement, which needn't be undone when the carrier returns. Bare: In r²SCAN charge −1 lies 0.44 eV lower, by its relaxation alone, once the defect has moved to a site nearby, which isn't counted here.", "HSE06": 6.3, "HISS": 6.65, "r²SCAN": 6.28}], "agreement": {"margin": 0.05, "all methods": {"on_each_member's_sign": {"agree": 2, "disagree": 0}, "on_each_pair's_order": {"agree": 0, "disagree": 0, "too_close_to_tell": 1}}, "HISS against HSE06": {"on_each_member's_sign": {"agree": 2, "disagree": 0}, "on_each_pair's_order": {"agree": 0, "disagree": 0, "too_close_to_tell": 1}, "mean_difference": 0.35, "mean_absolute_difference_as_percent_of_the_mean_size": 5.5, "mean_absolute_difference_in_changes_between_members_as_percent_of_their_mean_size": null}, "r²SCAN against HSE06": {"on_each_member's_sign": {"agree": 2, "disagree": 0}, "on_each_pair's_order": {"agree": 0, "disagree": 0, "too_close_to_tell": 1}, "mean_difference": 0.07, "mean_absolute_difference_as_percent_of_the_mean_size": 1.4, "mean_absolute_difference_in_changes_between_members_as_percent_of_their_mean_size": null}}}, {"quantity": "the energy that passivation takes up, in eV, with atoms exchanged with their elements and the Fermi level at mid-gap in the material that each member names", "methods_and_checks": [{"for": ["0%: a vacancy of Si, with Si"], "about": "Plane-wave PAW DFT, with waves that fade out about a cutoff of 510 eV and end at 561, the one k-point (¼, ¼, ¼) and 0.01 eV of Gaussian smearing. The meta-GGA r²SCAN and the screened hybrid HSE06 each relaxed all the atoms, at a fixed lattice. The learned potential PET-MAD proposed the forms. Each defect is in its lowest held charge, and a group such as OH is whole unless a note says otherwise. A layer's band edges are calculated apart, in the same functional on a k-mesh, and lined up by the potential at its inner atoms. They are the bulk material's, and lack a thin layer's confinement, though a monolayer's are those of the lone sheet. A crystal's have r²SCAN's shift from spin–orbit coupling, which nothing else has, and a glass's lie in the tails of its bands. Against 10 measured activation energies of H₂'s reaction with dangling bonds and of the H's loss, with zero-point terms, HSE06 was 0.35 eV off on average (16% of their size). That missed our marks, but beat predicting no change between like cases. The others' mean misses were: HISS 0.36 eV (17%), r²SCAN 0.39 eV (18%). At the Si and Ge of a channel, its barriers counted from H₂ in the gas were on average 0.33 eV too low (21%), and its energies to free an H atom 0.48 eV too high (18%). Some of the measured barriers count from H₂ dissolved in the oxide, which could move that first error by 0.1 eV (6%) either way. Those are all in Si, SiGe, SiC or SiO₂, and no other material's, passivant's or step's energy was checked. r²SCAN's anharmonic X–H stretches were on average 2.6% from 12 measured ones, some of them on free surfaces. That failed our check, as it did no better between like cases than predicting no change. Against 10 measured levels of dangling bonds at Si and SiC under SiO₂, HSE06 was 0.58 eV off on average (28% of the gap). That failed our check, as it did no better between like cases than predicting no change. On Si its +1/0 levels were on average 0.31 eV too low (28%), and its 0/−1 levels 0.13 eV too high (12%). On SiC those of a C adatom over a second-layer C, which may not be the measured centre, were 2.01 eV too high (62%). Against 46 measured levels of main-group defects in bulk crystals, placed in the middle of such stacks' channels, HSE06 gave a value for 43, and was 0.13 eV off on average (7% of the gap). That missed our marks, but beat predicting no change between like cases. Against 24 measured levels of transition metals placed likewise, HSE06 was 0.18 eV off on average (13% of the gap). That passed our check. Against 9 measured levels in insulators, which are less surely assigned, HSE06 gave a value for 7, and was 0.54 eV off on average (8% of the insulator's calculated gap), mostly too low. That missed our marks, but beat predicting no change between like cases. Against 36 measured valence offsets at insulators, HSE06 was 0.73 eV off on average (36% of their size), mostly too low. That missed our marks, but beat predicting no change between like cases. HSE06's isotropic hyperfine couplings were a median of 22% from 9 measured ones. That missed our marks, but beat predicting no change between like cases. For HfO₂/SiO₂ on Si(001), the HSE06 barrier for holes from Si into amorphous SiO₂, as a mean over its interfaces, is 0.61 eV (14%) under the median of 4 laboratories' measurements. For HfO₂/SiO₂ on Si(001), the HSE06 barrier for holes from amorphous HfO₂ into amorphous SiO₂, as a mean over its interfaces, is 0.54 eV (53%) under the median of 2 laboratories' measurements. For HfO₂/SiO₂ on Si(001), the HSE06 barrier for electrons from the valence edge of Si into amorphous SiO₂, as a mean over its interfaces, is 0.63 eV (15%) under the median of 2 laboratories' measurements. "}, {"for": ["25%: a vacancy of Si, with Si₀.₇₅Ge₀.₂₅"], "about": "Plane-wave PAW DFT, with waves that fade out about a cutoff of 510 eV and end at 561, the one k-point (¼, ¼, ¼) and 0.01 eV of Gaussian smearing. The meta-GGA r²SCAN and the screened hybrid HSE06 each relaxed all the atoms, at a fixed lattice. The learned potential PET-MAD proposed the forms. Each defect is in its lowest held charge, and a group such as OH is whole unless a note says otherwise. A layer's band edges are calculated apart, in the same functional on a k-mesh, and lined up by the potential at its inner atoms. They are the bulk material's, and lack a thin layer's confinement, though a monolayer's are those of the lone sheet. A crystal's have r²SCAN's shift from spin–orbit coupling, which nothing else has, and a glass's lie in the tails of its bands. Against 10 measured activation energies of H₂'s reaction with dangling bonds and of the H's loss, with zero-point terms, HSE06 was 0.35 eV off on average (16% of their size). That missed our marks, but beat predicting no change between like cases. The others' mean misses were: HISS 0.36 eV (17%), r²SCAN 0.39 eV (18%). At the Si and Ge of a channel, its barriers counted from H₂ in the gas were on average 0.33 eV too low (21%), and its energies to free an H atom 0.48 eV too high (18%). Some of the measured barriers count from H₂ dissolved in the oxide, which could move that first error by 0.1 eV (6%) either way. Those are all in Si, SiGe, SiC or SiO₂, and no other material's, passivant's or step's energy was checked. r²SCAN's anharmonic X–H stretches were on average 2.6% from 12 measured ones, some of them on free surfaces. That failed our check, as it did no better between like cases than predicting no change. Against 10 measured levels of dangling bonds at Si and SiC under SiO₂, HSE06 was 0.58 eV off on average (28% of the gap). That failed our check, as it did no better between like cases than predicting no change. On Si its +1/0 levels were on average 0.31 eV too low (28%), and its 0/−1 levels 0.13 eV too high (12%). On SiC those of a C adatom over a second-layer C, which may not be the measured centre, were 2.01 eV too high (62%). Against 46 measured levels of main-group defects in bulk crystals, placed in the middle of such stacks' channels, HSE06 gave a value for 43, and was 0.13 eV off on average (7% of the gap). That missed our marks, but beat predicting no change between like cases. Against 24 measured levels of transition metals placed likewise, HSE06 was 0.18 eV off on average (13% of the gap). That passed our check. Against 9 measured levels in insulators, which are less surely assigned, HSE06 gave a value for 7, and was 0.54 eV off on average (8% of the insulator's calculated gap), mostly too low. That missed our marks, but beat predicting no change between like cases. Against 36 measured valence offsets at insulators, HSE06 was 0.73 eV off on average (36% of their size), mostly too low. That missed our marks, but beat predicting no change between like cases. HSE06's isotropic hyperfine couplings were a median of 22% from 9 measured ones. That missed our marks, but beat predicting no change between like cases. For HfO₂/SiO₂ on Si₀.₇₅Ge₀.₂₅(001), the HSE06 barrier for holes from amorphous HfO₂ into amorphous SiO₂, as a mean over its interfaces, is 0.54 eV (53%) under the median of 2 laboratories' measurements. "}], "members": [{"member": "0%: a vacancy of Si, with Si", "note": "Bare: In r²SCAN charge +1 lies 0.46 eV lower, by its relaxation alone, once the defect has moved to a site nearby, which isn't counted here. Bare: In r²SCAN charge 0 lies 0.45 eV lower, by its relaxation alone, once the defect has moved to a site nearby, which isn't counted here. Bare: In r²SCAN charge −1 lies 0.13 eV lower, by its relaxation alone, once the defect has moved to a site nearby, which isn't counted here.", "HSE06": -1.82, "HISS": -2.18, "r²SCAN": -1.84}, {"member": "25%: a vacancy of Si, with Si₀.₇₅Ge₀.₂₅", "note": "At mid-gap HSE06 has the charge −2 when bare, and 0 with the passivant. Bare: In HSE06's charge −2 every held start rebonded, so that the defect left the site at which it was made, or spread into the glass. A level to a charge that stayed includes that rearrangement, which needn't be undone when the carrier returns. Bare: In r²SCAN charge −1 lies 0.44 eV lower, by its relaxation alone, once the defect has moved to a site nearby, which isn't counted here.", "HSE06": -1.77, "HISS": -2.13, "r²SCAN": -1.62}], "agreement": {"margin": 0.05, "all methods": {"on_each_member's_sign": {"agree": 2, "disagree": 0}, "on_each_pair's_order": {"agree": 0, "disagree": 0, "too_close_to_tell": 1}}, "HISS against HSE06": {"on_each_member's_sign": {"agree": 2, "disagree": 0}, "on_each_pair's_order": {"agree": 0, "disagree": 0, "too_close_to_tell": 1}, "mean_difference": -0.36, "mean_absolute_difference_as_percent_of_the_mean_size": 20.1, "mean_absolute_difference_in_changes_between_members_as_percent_of_their_mean_size": 0.0}, "r²SCAN against HSE06": {"on_each_member's_sign": {"agree": 2, "disagree": 0}, "on_each_pair's_order": {"agree": 0, "disagree": 0, "too_close_to_tell": 1}, "mean_difference": 0.065, "mean_absolute_difference_as_percent_of_the_mean_size": 4.7, "mean_absolute_difference_in_changes_between_members_as_percent_of_their_mean_size": 340.0}}}, {"quantity": "the level 0/−1 with the passivant, in eV over the valence edge of the material that each member names", "methods_and_checks": [{"for": ["0%: a vacancy of Si, with Si"], "about": "Plane-wave PAW DFT, with waves that fade out about a cutoff of 510 eV and end at 561, the one k-point (¼, ¼, ¼) and 0.01 eV of Gaussian smearing. The meta-GGA r²SCAN and the screened hybrid HSE06 each relaxed all the atoms, at a fixed lattice. The learned potential PET-MAD proposed the forms. Each defect is in its lowest held charge, and a group such as OH is whole unless a note says otherwise. A layer's band edges are calculated apart, in the same functional on a k-mesh, and lined up by the potential at its inner atoms. They are the bulk material's, and lack a thin layer's confinement, though a monolayer's are those of the lone sheet. A crystal's have r²SCAN's shift from spin–orbit coupling, which nothing else has, and a glass's lie in the tails of its bands. Against 10 measured activation energies of H₂'s reaction with dangling bonds and of the H's loss, with zero-point terms, HSE06 was 0.35 eV off on average (16% of their size). That missed our marks, but beat predicting no change between like cases. The others' mean misses were: HISS 0.36 eV (17%), r²SCAN 0.39 eV (18%). At the Si and Ge of a channel, its barriers counted from H₂ in the gas were on average 0.33 eV too low (21%), and its energies to free an H atom 0.48 eV too high (18%). Some of the measured barriers count from H₂ dissolved in the oxide, which could move that first error by 0.1 eV (6%) either way. Those are all in Si, SiGe, SiC or SiO₂, and no other material's, passivant's or step's energy was checked. r²SCAN's anharmonic X–H stretches were on average 2.6% from 12 measured ones, some of them on free surfaces. That failed our check, as it did no better between like cases than predicting no change. Against 10 measured levels of dangling bonds at Si and SiC under SiO₂, HSE06 was 0.58 eV off on average (28% of the gap). That failed our check, as it did no better between like cases than predicting no change. On Si its +1/0 levels were on average 0.31 eV too low (28%), and its 0/−1 levels 0.13 eV too high (12%). On SiC those of a C adatom over a second-layer C, which may not be the measured centre, were 2.01 eV too high (62%). Against 46 measured levels of main-group defects in bulk crystals, placed in the middle of such stacks' channels, HSE06 gave a value for 43, and was 0.13 eV off on average (7% of the gap). That missed our marks, but beat predicting no change between like cases. Against 24 measured levels of transition metals placed likewise, HSE06 was 0.18 eV off on average (13% of the gap). That passed our check. Against 9 measured levels in insulators, which are less surely assigned, HSE06 gave a value for 7, and was 0.54 eV off on average (8% of the insulator's calculated gap), mostly too low. That missed our marks, but beat predicting no change between like cases. Against 36 measured valence offsets at insulators, HSE06 was 0.73 eV off on average (36% of their size), mostly too low. That missed our marks, but beat predicting no change between like cases. HSE06's isotropic hyperfine couplings were a median of 22% from 9 measured ones. That missed our marks, but beat predicting no change between like cases. For HfO₂/SiO₂ on Si(001), the HSE06 barrier for holes from Si into amorphous SiO₂, as a mean over its interfaces, is 0.61 eV (14%) under the median of 4 laboratories' measurements. For HfO₂/SiO₂ on Si(001), the HSE06 barrier for holes from amorphous HfO₂ into amorphous SiO₂, as a mean over its interfaces, is 0.54 eV (53%) under the median of 2 laboratories' measurements. For HfO₂/SiO₂ on Si(001), the HSE06 barrier for electrons from the valence edge of Si into amorphous SiO₂, as a mean over its interfaces, is 0.63 eV (15%) under the median of 2 laboratories' measurements. "}, {"for": ["25%: a vacancy of Si, with Si₀.₇₅Ge₀.₂₅"], "about": "Plane-wave PAW DFT, with waves that fade out about a cutoff of 510 eV and end at 561, the one k-point (¼, ¼, ¼) and 0.01 eV of Gaussian smearing. The meta-GGA r²SCAN and the screened hybrid HSE06 each relaxed all the atoms, at a fixed lattice. The learned potential PET-MAD proposed the forms. Each defect is in its lowest held charge, and a group such as OH is whole unless a note says otherwise. A layer's band edges are calculated apart, in the same functional on a k-mesh, and lined up by the potential at its inner atoms. They are the bulk material's, and lack a thin layer's confinement, though a monolayer's are those of the lone sheet. A crystal's have r²SCAN's shift from spin–orbit coupling, which nothing else has, and a glass's lie in the tails of its bands. Against 10 measured activation energies of H₂'s reaction with dangling bonds and of the H's loss, with zero-point terms, HSE06 was 0.35 eV off on average (16% of their size). That missed our marks, but beat predicting no change between like cases. The others' mean misses were: HISS 0.36 eV (17%), r²SCAN 0.39 eV (18%). At the Si and Ge of a channel, its barriers counted from H₂ in the gas were on average 0.33 eV too low (21%), and its energies to free an H atom 0.48 eV too high (18%). Some of the measured barriers count from H₂ dissolved in the oxide, which could move that first error by 0.1 eV (6%) either way. Those are all in Si, SiGe, SiC or SiO₂, and no other material's, passivant's or step's energy was checked. r²SCAN's anharmonic X–H stretches were on average 2.6% from 12 measured ones, some of them on free surfaces. That failed our check, as it did no better between like cases than predicting no change. Against 10 measured levels of dangling bonds at Si and SiC under SiO₂, HSE06 was 0.58 eV off on average (28% of the gap). That failed our check, as it did no better between like cases than predicting no change. On Si its +1/0 levels were on average 0.31 eV too low (28%), and its 0/−1 levels 0.13 eV too high (12%). On SiC those of a C adatom over a second-layer C, which may not be the measured centre, were 2.01 eV too high (62%). Against 46 measured levels of main-group defects in bulk crystals, placed in the middle of such stacks' channels, HSE06 gave a value for 43, and was 0.13 eV off on average (7% of the gap). That missed our marks, but beat predicting no change between like cases. Against 24 measured levels of transition metals placed likewise, HSE06 was 0.18 eV off on average (13% of the gap). That passed our check. Against 9 measured levels in insulators, which are less surely assigned, HSE06 gave a value for 7, and was 0.54 eV off on average (8% of the insulator's calculated gap), mostly too low. That missed our marks, but beat predicting no change between like cases. Against 36 measured valence offsets at insulators, HSE06 was 0.73 eV off on average (36% of their size), mostly too low. That missed our marks, but beat predicting no change between like cases. HSE06's isotropic hyperfine couplings were a median of 22% from 9 measured ones. That missed our marks, but beat predicting no change between like cases. For HfO₂/SiO₂ on Si₀.₇₅Ge₀.₂₅(001), the HSE06 barrier for holes from amorphous HfO₂ into amorphous SiO₂, as a mean over its interfaces, is 0.54 eV (53%) under the median of 2 laboratories' measurements. "}], "members": [{"member": "0%: a vacancy of Si, with Si", "note": "Bare: In r²SCAN charge +1 lies 0.46 eV lower, by its relaxation alone, once the defect has moved to a site nearby, which isn't counted here. Bare: In r²SCAN charge 0 lies 0.45 eV lower, by its relaxation alone, once the defect has moved to a site nearby, which isn't counted here. Bare: In r²SCAN charge −1 lies 0.13 eV lower, by its relaxation alone, once the defect has moved to a site nearby, which isn't counted here.", "HSE06": 0.98, "HISS": 1.16, "TASK": 0.92, "r²SCAN": 0.77}, {"member": "25%: a vacancy of Si, with Si₀.₇₅Ge₀.₂₅", "note": "Bare: In HSE06's charge −2 every held start rebonded, so that the defect left the site at which it was made, or spread into the glass. A level to a charge that stayed includes that rearrangement, which needn't be undone when the carrier returns. Bare: In r²SCAN charge −1 lies 0.44 eV lower, by its relaxation alone, once the defect has moved to a site nearby, which isn't counted here.", "HSE06": 0.75, "HISS": 0.91, "TASK": 0.73, "r²SCAN": 0.57}], "agreement": {"margin": 0.05, "HISS against HSE06": {"on_each_member's_sign": {"agree": 2, "disagree": 0}, "on_each_pair's_order": {"agree": 1, "disagree": 0}, "mean_difference": 0.17, "mean_absolute_difference_as_percent_of_the_mean_size": 19.7, "mean_absolute_difference_in_changes_between_members_as_percent_of_their_mean_size": 8.7}, "TASK against HSE06": {"on_each_member's_sign": {"agree": 2, "disagree": 0}, "on_each_pair's_order": {"agree": 1, "disagree": 0}, "mean_difference": -0.04, "mean_absolute_difference_as_percent_of_the_mean_size": 4.6, "mean_absolute_difference_in_changes_between_members_as_percent_of_their_mean_size": 17.4}, "r²SCAN against HSE06": {"on_each_member's_sign": {"agree": 2, "disagree": 0}, "on_each_pair's_order": {"agree": 1, "disagree": 0}, "mean_difference": -0.195, "mean_absolute_difference_as_percent_of_the_mean_size": 22.5, "mean_absolute_difference_in_changes_between_members_as_percent_of_their_mean_size": 13.0}}}, {"quantity": "the level −1/−2 with the passivant, in eV over the valence edge of the material that each member names", "methods_and_checks": [{"for": ["0%: a vacancy of Si, with Si"], "about": "Plane-wave PAW DFT, with waves that fade out about a cutoff of 510 eV and end at 561, the one k-point (¼, ¼, ¼) and 0.01 eV of Gaussian smearing. The meta-GGA r²SCAN and the screened hybrid HSE06 each relaxed all the atoms, at a fixed lattice. The learned potential PET-MAD proposed the forms. Each defect is in its lowest held charge, and a group such as OH is whole unless a note says otherwise. A layer's band edges are calculated apart, in the same functional on a k-mesh, and lined up by the potential at its inner atoms. They are the bulk material's, and lack a thin layer's confinement, though a monolayer's are those of the lone sheet. A crystal's have r²SCAN's shift from spin–orbit coupling, which nothing else has, and a glass's lie in the tails of its bands. Against 10 measured activation energies of H₂'s reaction with dangling bonds and of the H's loss, with zero-point terms, HSE06 was 0.35 eV off on average (16% of their size). That missed our marks, but beat predicting no change between like cases. The others' mean misses were: HISS 0.36 eV (17%), r²SCAN 0.39 eV (18%). At the Si and Ge of a channel, its barriers counted from H₂ in the gas were on average 0.33 eV too low (21%), and its energies to free an H atom 0.48 eV too high (18%). Some of the measured barriers count from H₂ dissolved in the oxide, which could move that first error by 0.1 eV (6%) either way. Those are all in Si, SiGe, SiC or SiO₂, and no other material's, passivant's or step's energy was checked. r²SCAN's anharmonic X–H stretches were on average 2.6% from 12 measured ones, some of them on free surfaces. That failed our check, as it did no better between like cases than predicting no change. Against 10 measured levels of dangling bonds at Si and SiC under SiO₂, HSE06 was 0.58 eV off on average (28% of the gap). That failed our check, as it did no better between like cases than predicting no change. On Si its +1/0 levels were on average 0.31 eV too low (28%), and its 0/−1 levels 0.13 eV too high (12%). On SiC those of a C adatom over a second-layer C, which may not be the measured centre, were 2.01 eV too high (62%). Against 46 measured levels of main-group defects in bulk crystals, placed in the middle of such stacks' channels, HSE06 gave a value for 43, and was 0.13 eV off on average (7% of the gap). That missed our marks, but beat predicting no change between like cases. Against 24 measured levels of transition metals placed likewise, HSE06 was 0.18 eV off on average (13% of the gap). That passed our check. Against 9 measured levels in insulators, which are less surely assigned, HSE06 gave a value for 7, and was 0.54 eV off on average (8% of the insulator's calculated gap), mostly too low. That missed our marks, but beat predicting no change between like cases. Against 36 measured valence offsets at insulators, HSE06 was 0.73 eV off on average (36% of their size), mostly too low. That missed our marks, but beat predicting no change between like cases. HSE06's isotropic hyperfine couplings were a median of 22% from 9 measured ones. That missed our marks, but beat predicting no change between like cases. For HfO₂/SiO₂ on Si(001), the HSE06 barrier for holes from Si into amorphous SiO₂, as a mean over its interfaces, is 0.61 eV (14%) under the median of 4 laboratories' measurements. For HfO₂/SiO₂ on Si(001), the HSE06 barrier for holes from amorphous HfO₂ into amorphous SiO₂, as a mean over its interfaces, is 0.54 eV (53%) under the median of 2 laboratories' measurements. For HfO₂/SiO₂ on Si(001), the HSE06 barrier for electrons from the valence edge of Si into amorphous SiO₂, as a mean over its interfaces, is 0.63 eV (15%) under the median of 2 laboratories' measurements. "}, {"for": ["25%: a vacancy of Si, with Si₀.₇₅Ge₀.₂₅"], "about": "Plane-wave PAW DFT, with waves that fade out about a cutoff of 510 eV and end at 561, the one k-point (¼, ¼, ¼) and 0.01 eV of Gaussian smearing. The meta-GGA r²SCAN and the screened hybrid HSE06 each relaxed all the atoms, at a fixed lattice. The learned potential PET-MAD proposed the forms. Each defect is in its lowest held charge, and a group such as OH is whole unless a note says otherwise. A layer's band edges are calculated apart, in the same functional on a k-mesh, and lined up by the potential at its inner atoms. They are the bulk material's, and lack a thin layer's confinement, though a monolayer's are those of the lone sheet. A crystal's have r²SCAN's shift from spin–orbit coupling, which nothing else has, and a glass's lie in the tails of its bands. Against 10 measured activation energies of H₂'s reaction with dangling bonds and of the H's loss, with zero-point terms, HSE06 was 0.35 eV off on average (16% of their size). That missed our marks, but beat predicting no change between like cases. The others' mean misses were: HISS 0.36 eV (17%), r²SCAN 0.39 eV (18%). At the Si and Ge of a channel, its barriers counted from H₂ in the gas were on average 0.33 eV too low (21%), and its energies to free an H atom 0.48 eV too high (18%). Some of the measured barriers count from H₂ dissolved in the oxide, which could move that first error by 0.1 eV (6%) either way. Those are all in Si, SiGe, SiC or SiO₂, and no other material's, passivant's or step's energy was checked. r²SCAN's anharmonic X–H stretches were on average 2.6% from 12 measured ones, some of them on free surfaces. That failed our check, as it did no better between like cases than predicting no change. Against 10 measured levels of dangling bonds at Si and SiC under SiO₂, HSE06 was 0.58 eV off on average (28% of the gap). That failed our check, as it did no better between like cases than predicting no change. On Si its +1/0 levels were on average 0.31 eV too low (28%), and its 0/−1 levels 0.13 eV too high (12%). On SiC those of a C adatom over a second-layer C, which may not be the measured centre, were 2.01 eV too high (62%). Against 46 measured levels of main-group defects in bulk crystals, placed in the middle of such stacks' channels, HSE06 gave a value for 43, and was 0.13 eV off on average (7% of the gap). That missed our marks, but beat predicting no change between like cases. Against 24 measured levels of transition metals placed likewise, HSE06 was 0.18 eV off on average (13% of the gap). That passed our check. Against 9 measured levels in insulators, which are less surely assigned, HSE06 gave a value for 7, and was 0.54 eV off on average (8% of the insulator's calculated gap), mostly too low. That missed our marks, but beat predicting no change between like cases. Against 36 measured valence offsets at insulators, HSE06 was 0.73 eV off on average (36% of their size), mostly too low. That missed our marks, but beat predicting no change between like cases. HSE06's isotropic hyperfine couplings were a median of 22% from 9 measured ones. That missed our marks, but beat predicting no change between like cases. For HfO₂/SiO₂ on Si₀.₇₅Ge₀.₂₅(001), the HSE06 barrier for holes from amorphous HfO₂ into amorphous SiO₂, as a mean over its interfaces, is 0.54 eV (53%) under the median of 2 laboratories' measurements. "}], "members": [{"member": "0%: a vacancy of Si, with Si", "note": "Bare: In r²SCAN charge +1 lies 0.46 eV lower, by its relaxation alone, once the defect has moved to a site nearby, which isn't counted here. Bare: In r²SCAN charge 0 lies 0.45 eV lower, by its relaxation alone, once the defect has moved to a site nearby, which isn't counted here. Bare: In r²SCAN charge −1 lies 0.13 eV lower, by its relaxation alone, once the defect has moved to a site nearby, which isn't counted here.", "HSE06": 1.41, "HISS": 1.77, "TASK": 1.42}, {"member": "25%: a vacancy of Si, with Si₀.₇₅Ge₀.₂₅", "note": "Bare: In HSE06's charge −2 every held start rebonded, so that the defect left the site at which it was made, or spread into the glass. A level to a charge that stayed includes that rearrangement, which needn't be undone when the carrier returns. Bare: In r²SCAN charge −1 lies 0.44 eV lower, by its relaxation alone, once the defect has moved to a site nearby, which isn't counted here.", "HSE06": 1.14, "HISS": 1.49, "TASK": 1.24}]}]}